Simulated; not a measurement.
{"formula": "TlAgLaCl5", "space_group": "C2/c", "property": "relaxed structure and formation energy", "method": {"name": "r²SCAN+rVV10", "program": "our DFT code"}, "notes": ["The values with spin–orbit coupling rest on a further run, with no atom moved. All the others leave it out. In our tests on six compounds, our DFT code and VASP differed by 0.01 eV per atom on average in the coupling's effect on the formation energy.", "The hull is built from a list of measured and predicted phases of these elements, in the same method. Most of those were relaxed by a learned potential and then loosely by DFT, which in a few left the potential's cell as it was.", "In our tests the cohesive energies of 22 transition metals missed by 0.4 eV per atom on average, and a compound carries its elements' errors in proportion.", "Without spin–orbit coupling, which lowers free atoms of Tl, Pb, Bi and Po, the cohesive energy is too high.", "A label such as Cl1 counts that element's sites, in the structure's order.", "Our list of phases has no other structure of this formula, so none was compared.", "r²SCAN+rVV10 puts Cu's and Ag's filled d levels too high, so such a compound's gap is typically 1 to 2 eV too narrow, and can close.", "With spin–orbit coupling a gap in r²SCAN+rVV10 is usually too narrow, so it needn't be nearer the real one than the gap without."], "caution": "Some of these results are doubtful; see the notes after them.", "structure": {"cell": {"a": 8.497, "b": 11.808, "c": 9.838, "beta": 104.38}, "sites": [["Tl", "4e", 0, 0.3832, 0.25], ["Ag", "4e", 0, 0.6537, 0.25], ["La", "4a", 0, 0, 0], ["Cl", "4e", 0, 0.1138, 0.25], ["Cl", "8f", 0.1441, 0.1933, 0.6309], ["Cl", "8f", 0.1846, 0.4191, 0.9798]], "relaxed_in": "r²SCAN+rVV10", "before_relaxation": {"source": "a calculated one from the Alexandria database", "space_group": "C2/c", "cell": {"a": 8.995, "b": 12.721, "c": 10.42, "beta": 111.87}, "sites": [["Tl", "4e", 0, 0.3558, 0.25], ["Ag", "4e", 0, 0.6856, 0.25], ["La", "4a", 0, 0, 0], ["Cl", "4e", 0, 0.0871, 0.25], ["Cl", "8f", 0.1212, 0.1945, 0.6134], ["Cl", "8f", 0.1814, 0.4439, 0.9389]]}}, "values": {"formation_energy_eV_per_atom": -1.812, "energy_above_hull_meV_per_atom": 108, "cohesive_energy_eV_per_atom": 3.85, "band_gap_eV": 3.7, "gap_is_direct": false, "least_direct_gap_eV": 3.86, "density_g_per_cm3": 4.37, "volume_Å3_per_atom": 29.88, "magnetic_order": "none", "formation_energy_with_spin_orbit_eV_per_atom": -1.789, "band_gap_with_spin_orbit_eV": 3.56, "least_direct_gap_with_spin_orbit_eV": 3.67, "dimensions_of_bonding": 3, "is_polar": false, "nearest_neighbours_Å": {"Ag–Cl": 2.56, "La–Cl": 2.75, "Tl–Cl": 3.09}, "neighbours": {"Tl": "7 Cl at 3.09 to 3.43 Å and 1 Ag at 3.19 Å", "Ag": "4 Cl (2 at 2.56 and 2 at 2.62 Å) and 1 Tl at 3.19 Å [AgCl₄, with angles of 93, 95, 112 and 141°]", "La": "6 Cl (2 at 2.75, 2 at 2.80 and 2 at 2.81 Å) [LaCl₆ octahedron, angles 85 to 95°]", "Cl1": "2 La at 2.80 Å (123° apart) and 1 Tl at 3.18 Å", "Cl2": "1 Ag at 2.62 Å, 1 La at 2.75 Å and 1 Tl at 3.09 Å", "Cl3": "1 Ag at 2.56 Å, 1 La at 2.81 Å and 2 Tl at 3.36 and 3.43 Å"}, "lowest_mixture_of_other_formulas": [{"formula": "TlLaCl4", "space_group": "Pnma", "share_of_atoms": 0.75, "formation_energy_eV_per_atom": -2.336, "structure_is_from": "Alexandria"}, {"formula": "AgCl", "space_group": "Fm-3m", "share_of_atoms": 0.25, "formation_energy_eV_per_atom": -0.673, "structure_is_from": "the Materials Project"}], "energy_above_that_mixture_meV_per_atom": 108}, "notes_on_the_results": {"notes": ["DFT reaches this structure both by itself and after a learned potential has taken the relaxation's first steps. No distortion of lower symmetry was looked for, except any that an order of spins or orbitals brings, so the crystal may be unstable against one.", "The crystal's relaxation moved far from the starting structure.", "Through its 7 Cl, Tl shares edges with 2 Tl, 1 Ag and 2 La, and corners with 4 Ag and 4 La. Through its 4 Cl, Ag shares an edge with 1 Tl, and corners with 4 Tl and 4 La. Through its 6 Cl, La shares edges with 2 Tl, and corners with 4 Tl, 4 Ag and 2 La (La–Cl–La 123°).", "The formation energy is relative to hcp Tl, fcc Ag, double hcp La and Cl₂ molecules.", "No moments survive from a start with parallel spins.", "The band gap is indirect, from a point near k = (0.2, 0, −0.26) to the zone-boundary point k = (0, 1, 0). The least direct gap lies at a point near k = (0.26, 0, −0.32). Here k is in the reciprocal axes of the conventional cell."], "on_the_method": {"known_error": "On compounds with a large volume per atom in our tests, it missed measured formation enthalpies by 0.06 eV per atom and volumes by 1.7% on average. Its competing phases and elements may have used any of our builds. Put on one zero, their energies agreed within 0.13 meV per atom in nine of ten, but about one magnetic run in fifty ended in another state."}}, "run_times": {"relaxation_and_ground_state": ["The learned potential PET-MAD, first guess at the structure, which DFT may not use (16 atoms): 11 s on 4 vCPUs (AMD EPYC).", "Our DFT code, r²SCAN+rVV10 single point, 2 runs (16 atoms, 18 k-points): 30 s (spin-polarised) and 30 s on 4 vCPUs (Intel Xeon).", "Our DFT code, r²SCAN+rVV10 single point, 2 runs (16 atoms): 13 s (3×3×3 k-mesh, spin-polarised) and 25 s (100 k-points) on 16 vCPUs (Intel Xeon).", "Our DFT code, r²SCAN+rVV10 relaxation, 3 runs (16 atoms): from 4 s (18 k-points, 2 steps) to 13 s (12 k-points, 7 steps) on 16 vCPUs, summing to 27 s.", "Our DFT code, r²SCAN+rVV10 single point with band energies, 3 runs (16 atoms, 24 k-points): from 5 s (bands at 16 k-points) to 18 s (bands at 56 k-points) on 16 vCPUs, summing to 32 s.", "Our DFT code, r²SCAN+rVV10+SOC single point with band energies, 2 runs (16 atoms, 18 k-points): 18 s (bands at 13 k-points) and 18 s (with a search for the band edges over many further k-points) on 16 vCPUs (Intel Xeon).", "Together these used 40 vCPU-minutes."]}}